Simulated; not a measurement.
{"formula": "NaSrI3", "space_group": "P-6", "property": "orbital make-up of the electronic states", "method": {"name": "r²SCAN+rVV10, with Löwdin's projections of the states", "program": "our DFT code", "known_error": "In our tests on 61 crystals, our DFT code and VASP agreed within 0.05 eV on a centre and 1 point on a share nine times in ten, but another choice of orbitals often changes a share by 10 to 60% of itself, and typically moves a centre by 0.1 eV, or by 0.3 for an early metal's d and 0.7 for a metal's p."}, "notes": ["Our DFT code projects the states on free atoms' orbitals, made orthogonal by Löwdin's method, and our own script averages over energy, so counts and shares are approximate.", "A shell's centre is the mean energy of the middle 80% of its filled states, over all its element's atoms, and its marks are the means around their 10% and 90% points. Its count includes its share of the bonds, so a formally empty shell has one too.", "Energies are from the valence-band top, and states are counted down to −17 eV. A shell may have gaps between its marks, so its centre is a mean and needn't be a level. Weight in a distant band can pull a mark far out, and the centre too.", "The shares of the highest filled and the lowest empty state are means over any states that are degenerate with them. Those within 0.3 eV can differ, since a flatter band nearby can outweigh that state.", "The rest of the states lies in shells that aren't named, such as most elements' outer s, or in no orbital, as between the atoms. Most metals' empty p shells aren't projected on, so their neighbours' counts and shares take in part of that weight.", "The empty d shell of Sr is projected on for the shares, and not for the counts.", "The d shell of Sr is wide enough to take in part of the neighbours' states, so its weight in the filled states can be too high.", "These states are calculated without spin–orbit coupling, which would split I 5p.", "The remaining notes are on the crystal's structure and ground state.", "The gap of a halide in r²SCAN+rVV10 is typically 25 to 35% too narrow, by our tests.", "With spin–orbit coupling a gap in r²SCAN+rVV10 is usually too narrow, so it needn't be nearer the real one than the gap without."], "caution": "The crystal's structure or ground state is in some doubt; see the notes after the results.", "values": {"filled_shells": {"I 5p": {"electrons_per_atom": 5.7, "centre_eV": -1.1, "lower_mark_eV": -2.0, "upper_mark_eV": -0.3}}, "shares_within_0.3_eV_of_the_valence_band_top_percent": {"I 5p": 97, "Sr 4d": 2, "the rest": 1}, "shares_within_0.3_eV_of_the_conduction_band_bottom_percent": {"Sr 4d": 69, "I 5p": 4, "the rest": 27}, "shares_of_the_highest_filled_state_percent": {"I 5p": 99, "Sr 4d": 1, "the rest": 1}, "shares_of_the_lowest_empty_state_percent": {"Sr 4d": 75, "I 5p": 3, "the rest": 22}}, "structure": {"cell": {"a": 7.636, "c": 4.225}, "sites": [["Na", "1a", 0, 0, 0], ["Sr", "1c", "1/3", "2/3", 0], ["I", "3k", 0.0096, 0.3307, 0.5]], "relaxed_in": "r²SCAN+rVV10", "starting_structure": "a calculated one from the Alexandria database"}, "ground_state": {"method": "r²SCAN+rVV10", "program": "our DFT code", "energy_above_hull_meV_per_atom": 104, "magnetic_order": "none"}, "notes_on_the_results": {"notes": ["The remaining notes are on the crystal's structure and ground state.", "The crystal's relaxation moved far from the starting structure.", "Another structure of this formula, one built by analogy with a form of KSrI₃, in space group Cmcm, lies 63 meV per atom below the crystal."]}, "run_times": {"this_property": ["Our DFT code, r²SCAN+rVV10 single point with density of states, 2 runs (5 atoms, 96 k-points, 1,053-point k-mesh for the density of states): 14 to 19 s each on 16 vCPUs (Intel Xeon).", "Of these, the runs added for the analysis of the shells (methods run: r²SCAN+rVV10) used 3.7 vCPU-minutes.", "Of these, the runs added for the analysis of the band edges (methods run: r²SCAN+rVV10) used 5.1 vCPU-minutes.", "A calculation may also rest on runs that weren't added for it."]}}